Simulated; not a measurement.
{"formula": "MnPt6In", "space_group": "Fm-3m", "property": "optical response and colour of a metal", "method": {"name": "r²SCAN", "program": "dft", "known_error": "In our tests on 21 metals, its reflectance near 633 nm missed the measured one by 4 percentage points in the median, but by 19 to 28 in copper, TiN and AuAl₂, and in an earlier test by 38 in VN."}, "notes": ["The spectrum is that of independent particles, without local fields or spin–orbit coupling. The free electrons' damping isn't calculated, but taken as 0.1 eV. The transitions between bands are smeared by 0.1 eV, and their lifetimes, which would smooth peaks and dips, are left out.", "A reflectance is a flat surface's at normal incidence, and the colour is that of its mirror reflection in daylight. They and ε are means over polarisations. The film is free-standing and has that mean ε, and the sunlight is AM1.5G. The sphere is far smaller than the wavelength, and a value for a range is a mean over photon energy.", "These are the figures of the magnetic order that is given, and can change much with that order. The plasma energy and colour can be far off if the moments are false. Its magnetic order, with its orbitals, has less symmetry than the structure, and so adds to any difference between polarisations. Domains, or warmth, would average that part out.", "The lowest plasmon is taken as the first energy at which ε₁ rises through zero with an ε₂ under 2, or under 5 if that zero is sharp.", "The remaining notes are on the crystal's structure and ground state.", "r²SCAN can give a metal moments that are too large, or that the real one lacks, and can choose the wrong order."], "caution": "The crystal's structure or ground state is in some doubt; see the notes after the results.", "values": {"unscreened_plasma_energy_of_free_electrons_eV": 4.85, "lowest_plasmon_eV": null, "interband_onset_eV": null, "reflectance_percent": {"450 nm": 64, "550 nm": 66, "633 nm": 64, "650 nm": 63}, "permittivity_at_633_nm": {"ε1": -3.8, "ε2": 36}, "interband_ε2": {"0.5 eV": 48, "0.75 eV": 65, "1 eV": 46, "1.25 eV": 30, "1.5 eV": 30, "2 eV": 34, "3 eV": 14, "5 eV": 5.1}, "plasmonic_quality_−ε1/ε2_at_633_nm": 0.11, "colour_CIELAB": {"L*": 85, "a*": -2, "b*": 1, "C*": 3}, "sunlight_absorbed_by_an_opaque_piece_percent": 35, "daylight_through_a_10_nm_film_percent": 13, "width_of_hyperbolic_range_eV": null, "absorption_of_a_small_sphere_in_water_um2_per_um3": {"400 to 700 nm": 12, "700 to 1350 nm": 4.2}, "mean_interband_ε2_from_800_to_2500_nm": 44}, "structure": {"cell": {"a": 7.937}, "sites": [["Mn", "4a", 0, 0, 0], ["Pt", "24d", 0, 0.25, 0.25], ["In", "4b", 0.5, 0.5, 0.5]], "relaxed_in": "r²SCAN", "starting_structure": "a calculated one, made by putting other elements into a structure from the Materials Project or the Crystallography Open Database and relaxing it with the learned potential PET-OMat"}, "ground_state": {"method": "r²SCAN", "program": "dft", "energy_above_hull_meV_per_atom": 22, "magnetic_order": "antiferromagnetic"}, "notes_on_the_results": {"notes": ["The free electrons' plasma energy is 4.85 eV (4.9 along a, 4.9 along b and 4.7 along c). The mean ε₁ first rises through zero at 1.50 eV, but with an ε₂ of 30 that is too damped to count as a plasmon. The mean ε has no plasmon up to 24 eV.", "The mean ε₂ of the transitions between bands is already over 1 at 0.3 eV, the lowest energy that is looked at, so no onset is given.", "Between 0.5 and 5 eV, a small sphere of it in water absorbs with its most prominent peak at 4.84 eV, where its cross-section for each volume is 90 μm² per μm³ and ε is −1.8 + 5.1i for the polarisation that absorbs most. The sphere's plasmon needs ε₁ near −3.5 and a small ε₂.", "From 6.61 eV to 6.83 eV, ε₁ is negative for one polarisation and positive for another, and that is the widest of several such stretches. But to count as hyperbolic it has to be larger in size than ε₂ in both, and no such range is 0.05 eV wide. Within that stretch it comes nearest at 6.72 eV, where ε is −0.18 + 5.3i along a and 0.12 + 5.3i along c.", "The order of its spins splits polarisations that the structure makes alike, so its contrast between polarisations and any hyperbolic range may owe something to that order, and aren't given as values.", "The remaining notes are on the crystal's structure and ground state.", "Another structure of this formula, one from Alexandria in space group P4/mmm, lies 17 meV per atom below the crystal."]}, "run_times": {"this_property": ["r²SCAN single point with independent-particle optics (16 atoms, 392 k-points, 196-point k-mesh for the optics, 285 bands, k·p interpolation between the k-points, spin-polarised): 2.2 min on 16 vCPUs (AMD EPYC)."]}}